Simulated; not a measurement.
{"formula": "PbUO4", "space_group": "Pbcm", "property": "point defect", "of": {"defect": "Pb on U's site"}, "method": {"name": "r²SCAN supercell at one k-point, searched from several starting structures in PBEsol, relaxed in VASP, given its energies by single points in our DFT code, corrected for its size, and set against HSE06's band edges", "program": "VASP 6.6.1 for the supercells' structures, with our DFT code for their energies, our DFT code for the band edges and the permittivity, and pydefect 0.10.1 for the correction", "known_error": "This sort of defect wasn't checked systematically, but donors' levels deeper than 0.1 eV were 0.4 eV from measured ones on average, and anion vacancies' 0.6 eV; formation energies were 0.5 eV off for Schottky and Frenkel pairs, nearly all in halides, and a like calculation of neutral oxygen vacancies was 0.8 eV off. All those tests but the oxygen vacancies' had VASP's energies for the supercells, and not our DFT code's. The cells weren't relaxed again in our DFT code, which would usually change the energies only slightly."}, "notes": ["Charges from +2 to −2 were calculated, in a supercell of 48 atoms whose images lie 9.7 Å apart. There, at one mean-value k-point, away from Γ, VASP relaxed 18 defect structures with PBEsol, and then, with r²SCAN, the best at each charge that the defect held. A relaxation stops, often at its first step in the second functional, once it is predicted to gain under 4 meV more in the first or 8 meV in the second, and that gain is counted. One that runs out of steps may have up to 50 meV left. The size correction (after Kumagai and Oba) uses a static permittivity of 24 to 52 by axis.", "The remaining notes are on the crystal's structure and ground state.", "Where empty 5f levels set the gap, that in r²SCAN can be far narrower than a hybrid functional's, and we haven't tested it against measurement.", "With spin–orbit coupling a gap in r²SCAN is usually too narrow, so it needn't be nearer the real one than the gap without."], "caution": "Some of these results are doubtful; see the notes after them.", "structure": {"cell": {"a": 5.586, "b": 7.98, "c": 8.248}, "sites": [["Pb", "4d", 0.4947, 0.2049, 0.25], ["U", "4a", 0, 0, 0], ["O", "4c", 0.8425, 0.25, 0], ["O", "4d", 0.1357, 0.0395, 0.25], ["O", "8e", 0.2963, 0.0863, 0.5782]], "relaxed_in": "r²SCAN", "starting_structure": "a calculated one from the Materials Project"}, "values": {"host_band_gap_eV": 3.14, "stable_charges": null, "transition_levels": [{"charges": "+2/-2", "above_valence_band_eV": 0.38, "below_conduction_band_eV": 2.75}], "formation_energy_with_fermi_level_at_valence_band_top_eV": {"+2": 2.85, "0": 3.77, "-2": 4.37}, "formation_energy_with_fermi_level_in_mid_gap_eV": 1.24, "growth_for_these_energies": {"favours_the_defect": "most", "chemical_potentials_from_elements_at_0_K_eV": {"Pb": -1.48, "U": -10.15}, "in_equilibrium_with": ["O₂ gas at 1000 K and 1 bar", "solid Pb₃UO₆ from the Materials Project"]}, "opposite_growth": {"chemical_potentials_from_elements_at_0_K_eV": {"Pb": -1.0, "U": -7.85}, "in_equilibrium_with": ["solid U₂O₅ (structure by analogy)", "solid Pb₃U₄O₁₃ (structure by analogy)"], "adds_to_formation_energy_eV": 1.81}}, "ground_state": {"method": "r²SCAN", "program": "our DFT code", "energy_above_hull_meV_per_atom": 0, "magnetic_order": "none"}, "notes_on_the_results": {"notes": ["Those differ slightly, which adds to the error of any difference between the runs, and can by itself fail a check.", "Aligned by the mean electrostatic potential, HSE06's valence-band top lies 0.54 eV below r²SCAN's, and its conduction-band bottom 0.92 eV above r²SCAN's, whose gap is 1.68 eV with the supercell's settings. These values leave out spin–orbit coupling, which narrows the ground state's gap by 0.31 eV. Unless it is said below, a deep level stays put while those edges move, so its depth changes by that edge's shift.", "The formation energies and levels are from single points in our DFT code with r²SCAN, at the same k-point, on the structures that VASP relaxed: the perfect cell's and the defect's at charges of +2, +1, 0, −1 and −2, and also as the trapped hole distorts it. The elements' energies are our DFT code's too, as the chemical potentials are. The structures, the spins, the orbitals that decide which states count and the relaxation that follows a capture are VASP's. So are r²SCAN's own gap and band edges above.", "The level (+2/−2) is where those two charges cross, but the charge +1 may be stable between them, since its electron might trap itself in so polar a crystal, and no distortion that would trap it was calculated. Whatever that state's energy, the charges +2 and 0 cross 0.46 eV above the valence-band top and 2.67 eV below the conduction-band bottom. The charge of −2 may not be stable at all, since the state at a charge of +1 may lie lower.", "At a charge of −2, it has 6 O at 2.12 to 2.24 Å, where U had 6 O at 1.90 to 2.22 Å. At a charge of +2, it has 5 O at 2.07 to 2.28 Å, where U had 6 O at 1.90 to 2.22 Å (of which 1 O is now 2.85 Å away), and one O atom has moved 2.6 Å off its site, and two O have formed a bond of 1.43 Å.", "At a charge of 0 it or the atoms near it can rearrange, but the best such structure that was found misses being stable by 0.16 eV where it comes nearest: it has 5 O at 2.07 to 2.24 Å, where U had 6 O at 1.90 to 2.22 Å (of which 1 O is now 2.68 Å away), and lies 0.3 Å off the site, and one O atom has moved 2.6 Å off its site, and two O have formed a bond of 1.48 Å.", "The following capture's numbers are only for information, and aren't settled, since one of its two states is never stable. At a charge of −1 the defect can capture an electron from the conduction-band bottom, which frees 2.96 eV. The atoms then move, by 3.5 amu^½ Å in mass-weighted distance, and give 0.65 eV to phonons, so the emission peaks at 2.31 eV. Of that relaxation, 0.29 eV is the correction for the cell's size, mostly for the ions' polarisation beyond it. The motion and its forces are only those within the cell. By the forces that set off that motion, the phonons' mean energy is 51 meV, and so the Huang–Rhys factor is 13. That makes the band 0.43 eV wide at half its height in the cold, and 0.49 eV at 300 K. The two states' parabolas cross 2.0 eV up, which is the classical barrier to capture without light. Any error in HSE06's gap passes into these energies. This capture is at the level (−1/−2), 0.18 eV above the valence-band top and 2.96 eV below the conduction-band bottom. That isn't among the levels above, since the state at a charge of −1 misses being stable by 0.20 eV where it comes nearest. In that state the hole traps itself. 25% of its orbital is on one Pb, with 27% in all on two O nearby. The Pb's 4 bonds to O, of 2.35 to 2.64 Å, shorten by between 0.08 and 0.23 Å. The Pb moves 0.20 Å relative to those neighbours.", "At a charge of +2 at least one starting structure didn't settle, or rearranged the whole cell, and is left out. Much of the conduction-band bottom lies on U, whose 5f levels r²SCAN misplaces, so the defect's levels are less sure than usual.", "Where this defect's charge is +2, an atom has left its site, or a carrier lies some way off, so the defect has no clear centre. The size correction's point charge is then put at whichever of several places, among the defect's parts, makes the correction largest. One point charge describes so extended a defect only roughly, so that energy and its levels are less sure.", "These further numbers aren't settled. A state at a charge of +1 isn't counted, since this method can't put a further, loosely held hole on the same footing as the trapped first one. If it is counted, then by r²SCAN's own states, at +2, +1, 0, −1 and −2, without the trapped one, (+2/−2) lies 0.38 eV above the valence-band top, and the metastable (+2/+1) lies 0.93 eV above the valence-band top. A carrier in a wide orbital is counted from its band edge there, and moves with it from r²SCAN to HSE06. The energy of so spread a hole depends on the cell. At its one k-point, the perfect crystal's highest filled level lies 0.34 eV below the valence-band top.", "A separate search, for the crystal's doping limits, found this defect lower, with a formation energy at the valence-band top of 6.72 eV at a charge of −3 and 8.81 eV at −4 (for a charged state, that is VASP's energy plus the two codes' difference in this study). So which charges are stable isn't settled, nor is any level or energy that this undercuts.", "These numbers aren't settled, and are only for information. The charges that came out stable are +2 and −2.", "With the Fermi level at the valence-band top, the formation energy is 4.19 eV at a charge of −1. By these runs that charge is never stable.", "O₂ is taken as no richer than at 1000 K and 1 bar, and all else is at 0 K. With the Fermi level less than 0.95 eV below the conduction-band bottom its energy is below zero, so it would form until it had pushed the Fermi level back.", "No charge more negative than −2 was calculated, so any level at which this Pb takes electrons into its own s shell is missing. This Pb has no valence electron left to give once the defect's charge is −2, so at +2 the further holes are on the host's atoms. Only the nearest neighbours are listed, so longer bonds may be left out. In such a compound of Pb, HSE06's gap may be too wide as well as too narrow, and the levels' depths err with it. The edges' error also passes into the formation energies of charged states, and of those with a shallow or localised carrier."]}, "run_times": {"this_property": ["Our DFT code, r²SCAN single point, 8 runs: from 27 s (24 atoms, 24 k-points) to 3.3 min (48 atoms, 1 k-point, spin-polarised, charged cell) on 4 vCPUs, summing to 14 min.", "Our DFT code, HSE06 single point (24 atoms, 36 k-points): 97 s on 16 vCPUs (AMD EPYC).", "Our DFT code, r²SCAN single point with band energies (24 atoms, 54 k-points, bands at 4 k-points): 12 s on 4 vCPUs (AMD EPYC).", "Our DFT code, r²SCAN DFPT Γ-point phonons, permittivity and Born charges with their ground state (24 atoms, 48 k-points, 192-point k-mesh for the field's response in a reduced basis): 17 min on 16 vCPUs (AMD EPYC).", "pydefect, finite-size charge corrections, 26 runs: 2 to 4 s each on 4 vCPUs, summing to 63 s.", "Our DFT code, r²SCAN single point with band energies (24 atoms, 54 k-points, bands at 12 k-points): 74 s on 4 vCPUs (Intel Xeon).", "Its runs, timed or not, include those on the perfect crystal, and any on an element, but not those behind its hull of competing phases."]}}